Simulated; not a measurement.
{"pair": "Ga–Se", "atomic_numbers": [31, 34], "series": ["Short-range repulsion between Ga and another atom", "Short-range repulsion between Se and another atom"], "about": "The energy of two neutral atoms as they're pushed together, over that of the separate atoms in the same method. It sets how an ion scatters and slows in plasma etching, sputtering and implantation. Each value is that of the lowest electronic state found with the nuclei at rest. A real collision can be too fast to stay in that state, and can eject electrons, and in a solid the neighbours change the last few eV.", "method": "All-electron calculations in PySCF, spin-unrestricted, with scalar relativity (spin-free X2C), Gaussian nuclei, density fitting and no spin–orbit coupling. The basis is Dyall's uncontracted all-electron triple-zeta one, to which we added even-tempered diffuse functions, and d and f functions in its gaps. It has no counterpoise correction. Of the functionals, r²SCAN is the main one, and only ωB97M-V has a term for dispersion.", "search": "At each distance r²SCAN searched the spins and the numbers of filled σ, π, δ and φ orbitals, in the like double-zeta basis, with real orbitals and the symmetry C2v. It moved one electron at a time, tried the neighbouring distances' configurations and orbitals, and tried opposite spins on the two atoms. The other methods ranked up to twelve of its configurations within 2 eV of its lowest, in that basis. Its own lowest few and each of theirs were then run in the triple-zeta basis, where each method gives its lowest. They all start from r²SCAN's orbitals, so they can miss a state that it puts higher or lacks, as where Hartree–Fock would part the two spins further, or slide into another of the same symmetry. No solution's stability was tested, so one may be a saddle point, and too high. For each free atom, up to eight within 2 eV were run in every method. A d-block atom was also run from every high-spin filling of its s and d orbitals, and of their hybrids. Under about 100 eV, Hartree–Fock then made a like search of its own for the pair, and gives the lower of its two results. MP2 and CCSD(T) weren't run on that search's states.", "correlated_methods": "CCSD(T) is unrestricted MP2 in the triple-zeta basis, plus the difference between CCSD(T) and MP2 in the double-zeta one, without its highest empty orbitals. For the pair it's the lowest over the configurations that are lowest in r²SCAN, ωB97M-V or MP2. A run with an amplitude over 0.6 has broken down, and isn't counted, for the pair or for an atom. CCSD(T) also needs the same Hartree–Fock determinant in both bases. So under 100 eV it isn't given where a jump in the difference between their MP2 correlation energies suggests otherwise, as at about 0.2% of points. MP2 and CCSD(T) correlate the outer 29 of the 65 electrons, and are given only at distances where a gap still lies between those and the rest. In MP2 tests of four heavy pairs that freeze shallow shells, that raised the repulsion by up to 4% at 20 to 110 eV, and by up to 16% at a few eV.", "formulas": "ZBL, Kr–C and Molière aren't calculations of this pair. They're the general screened Coulomb formulas that simulators of sputtering and implantation use, with the last two on Firsov's screening length, as in SDTrimSP's manual (Mutzke et al., report IPP 2019-02).", "numerical_checks": "A sample of 89 pairs was searched again, about twice as widely. Atoms with open d shells are the hardest to search, and there is one such atom in 39 of those pairs, and two in 14. Of the sample's 1845 distances, the second search was over 0.05 eV lower at 5 (at worst by 0.08 eV, for Mg–La at 2.2 Å, or 4% of its energy of 2.11 eV), and the first at 4 (at worst by 0.12 eV, for Br–Zr at 2 Å, or 7.1% of its energy of -1.67 eV). At 24 test geometries of 12 pairs, a much finer grid, exact integrals on the same density, and dropping fewer nearly dependent functions each moved r²SCAN's repulsion by at most 0.004 eV, and at most 0.7%.", "lab_check": "This sort of pair hasn't been checked against measurements, which we have only for pairs of noble gases. Pairs of noble gases missed our check against 26 curves of 14 pairs, which were fitted to the scattering of fast beams between 1954 and 1974, and mostly come from one review (Leonas, Sov. Phys. Usp. 15, 266 (1973)). At the middles of those curves, from 0.4 to 78 eV, r²SCAN's closest approach is off by a mean 5.4% (the mark was 5%, the signed mean is +3.7% and the worst 13%), CCSD(T)'s by 5.4% and the ZBL formula's by 9.7%. In its changes between pairs, of a mean 0.61 Å, r²SCAN is off by 21% (the mark was a third), with the right sign in 219 of the 222 over 0.1 Å.", "free_atoms_in_r²SCAN": {"Ga": {"spin": 1, "highest_filled_level_eV": -3.18}, "Se": {"spin": 2, "highest_filled_level_eV": -5.98}}, "energies_eV": [{"distance_Å": 0.25, "r²SCAN": 10688.7, "LDA": 10666.6, "PBE0": 10683.0, "ωB97M-V": 10688.7, "Hartree–Fock": 10693.1, "MP2": 10696.0, "CCSD(T)": 10695.6, "ZBL": 10893.0, "Kr–C": 10728.0, "Molière": 10748.2}, {"distance_Å": 0.3, "r²SCAN": 7004.8, "LDA": 6987.5, "PBE0": 7000.4, "ωB97M-V": 7005.1, "Hartree–Fock": 7009.5, "ZBL": 7052.8, "Kr–C": 6994.1, "Molière": 7260.2}, {"distance_Å": 0.35, "r²SCAN": 4627.6, "LDA": 4614.9, "PBE0": 4624.4, "ωB97M-V": 4628.2, "Hartree–Fock": 4629.2, "ZBL": 4767.1, "Kr–C": 4748.6, "Molière": 5132.1}, {"distance_Å": 0.4, "r²SCAN": 3198.6, "LDA": 3188.6, "PBE0": 3196.5, "ωB97M-V": 3199.6, "Hartree–Fock": 3200.3, "ZBL": 3332.4, "Kr–C": 3325.7, "Molière": 3745.4}, {"distance_Å": 0.45, "r²SCAN": 2297.0, "LDA": 2287.7, "PBE0": 2296.7, "ωB97M-V": 2299.6, "Hartree–Fock": 2306.3, "ZBL": 2393.2, "Kr–C": 2387.9, "Molière": 2797.0}, {"distance_Å": 0.5, "r²SCAN": 1672.9, "LDA": 1664.3, "PBE0": 1672.2, "ωB97M-V": 1674.7, "Hartree–Fock": 1680.0, "ZBL": 1757.1, "Kr–C": 1750.3, "Molière": 2124.5}, {"distance_Å": 0.6, "r²SCAN": 934.5, "LDA": 928.7, "PBE0": 933.9, "ωB97M-V": 935.7, "Hartree–Fock": 937.5, "MP2": 937.0, "CCSD(T)": 936.8, "ZBL": 997.6, "Kr–C": 988.5, "Molière": 1270.5}, {"distance_Å": 0.7, "r²SCAN": 542.3, "LDA": 537.6, "PBE0": 542.6, "ωB97M-V": 543.7, "Hartree–Fock": 547.1, "MP2": 542.8, "CCSD(T)": 543.7, "ZBL": 596.8, "Kr–C": 588.1, "Molière": 785.1}, {"distance_Å": 0.8, "r²SCAN": 304.1, "LDA": 301.0, "PBE0": 304.5, "ωB97M-V": 305.3, "Hartree–Fock": 306.7, "MP2": 303.5, "CCSD(T)": 304.2, "ZBL": 371.2, "Kr–C": 363.7, "Molière": 496.2}, {"distance_Å": 0.9, "r²SCAN": 177.5, "LDA": 175.1, "PBE0": 178.0, "ωB97M-V": 178.7, "Hartree–Fock": 179.9, "MP2": 176.8, "CCSD(T)": 177.5, "ZBL": 237.9, "Kr–C": 231.7, "Molière": 318.8}, {"distance_Å": 1.0, "r²SCAN": 107.8, "LDA": 105.8, "PBE0": 108.3, "ωB97M-V": 108.8, "Hartree–Fock": 110.3, "MP2": 107.2, "CCSD(T)": 107.9, "ZBL": 156.3, "Kr–C": 150.9, "Molière": 207.4}, {"distance_Å": 1.1, "r²SCAN": 67.1, "LDA": 65.33, "PBE0": 67.64, "ωB97M-V": 68.03, "Hartree–Fock": 69.78, "MP2": 66.67, "CCSD(T)": 67.35, "ZBL": 104.8, "Kr–C": 99.98, "Molière": 136.3}, {"distance_Å": 1.2, "r²SCAN": 42.03, "LDA": 40.43, "PBE0": 42.54, "ωB97M-V": 42.85, "Hartree–Fock": 44.8, "MP2": 41.7, "CCSD(T)": 42.39, "ZBL": 71.65, "Kr–C": 67.12, "Molière": 90.33}, {"distance_Å": 1.3, "r²SCAN": 25.89, "LDA": 24.44, "PBE0": 26.36, "ωB97M-V": 26.62, "Hartree–Fock": 28.65, "MP2": 25.65, "CCSD(T)": 26.32, "ZBL": 49.8, "Kr–C": 45.54, "Molière": 60.29}, {"distance_Å": 1.4, "r²SCAN": 15.25, "LDA": 13.94, "PBE0": 15.67, "ωB97M-V": 15.89, "Hartree–Fock": 17.89, "MP2": 15.08, "CCSD(T)": 15.7, "ZBL": 35.15, "Kr–C": 31.15, "Molière": 40.48}, {"distance_Å": 1.5, "r²SCAN": 8.184, "LDA": 7.005, "PBE0": 8.558, "ωB97M-V": 8.76, "Hartree–Fock": 10.66, "MP2": 8.067, "CCSD(T)": 8.628, "ZBL": 25.17, "Kr–C": 21.45, "Molière": 27.31}, {"distance_Å": 1.6, "r²SCAN": 3.517, "LDA": 2.459, "PBE0": 3.853, "ωB97M-V": 4.045, "Hartree–Fock": 5.821, "MP2": 3.454, "CCSD(T)": 3.946, "ZBL": 18.25, "Kr–C": 14.86, "Molière": 18.51}, {"distance_Å": 1.8, "r²SCAN": -1.406, "LDA": -2.285, "PBE0": -1.133, "ωB97M-V": -0.941, "Hartree–Fock": 0.624, "MP2": -1.378, "CCSD(T)": -1.015, "ZBL": 9.94, "Kr–C": 7.22, "Molière": 8.603}, {"distance_Å": 2.0, "r²SCAN": -3.148, "LDA": -3.933, "PBE0": -2.927, "ωB97M-V": -2.727, "Hartree–Fock": -1.27, "MP2": -3.054, "CCSD(T)": -2.796, "ZBL": 5.63, "Kr–C": 3.558, "Molière": 4.047}], "closest_approach": {"about": "The turning point of a head-on collision with that energy in the centre-of-mass frame, by interpolating each method's energies.", "values": [{"energy_eV": 1, "distance_Å": {"r²SCAN": 1.679, "LDA": 1.644, "PBE0": 1.69, "ωB97M-V": 1.698, "Hartree–Fock": 1.776, "MP2": 1.678, "CCSD(T)": 1.694, "ZBL": 2.677, "Kr–C": 2.366, "Molière": 2.378}, "formulas'_errors_in_%_of_r²SCAN's_distance": {"ZBL": 59.5, "Kr–C": 41.0, "Molière": 41.7}, "of_the_methods_but_Hartree–Fock": {"spread_in_%_of_r²SCAN's_distance": 3.2, "against_ZBL": "all stop the atoms closer together"}}, {"energy_eV": 3, "distance_Å": {"r²SCAN": 1.614, "LDA": 1.585, "PBE0": 1.624, "ωB97M-V": 1.629, "Hartree–Fock": 1.685, "MP2": 1.613, "CCSD(T)": 1.627, "ZBL": 2.236, "Kr–C": 2.049, "Molière": 2.08}, "formulas'_errors_in_%_of_r²SCAN's_distance": {"ZBL": 38.5, "Kr–C": 26.9, "Molière": 28.9}, "of_the_methods_but_Hartree–Fock": {"spread_in_%_of_r²SCAN's_distance": 2.7, "against_ZBL": "all stop the atoms closer together"}}, {"energy_eV": 10, "distance_Å": {"r²SCAN": 1.47, "LDA": 1.452, "PBE0": 1.476, "ωB97M-V": 1.479, "Hartree–Fock": 1.511, "MP2": 1.468, "CCSD(T)": 1.477, "ZBL": 1.798, "Kr–C": 1.709, "Molière": 1.76}, "formulas'_errors_in_%_of_r²SCAN's_distance": {"ZBL": 22.3, "Kr–C": 16.3, "Molière": 19.8}, "of_the_methods_but_Hartree–Fock": {"spread_in_%_of_r²SCAN's_distance": 1.9, "against_ZBL": "all stop the atoms closer together"}}, {"energy_eV": 30, "distance_Å": {"r²SCAN": 1.27, "LDA": 1.26, "PBE0": 1.274, "ωB97M-V": 1.275, "Hartree–Fock": 1.29, "MP2": 1.268, "CCSD(T)": 1.273, "ZBL": 1.447, "Kr–C": 1.41, "Molière": 1.476}, "formulas'_errors_in_%_of_r²SCAN's_distance": {"ZBL": 13.9, "Kr–C": 11.0, "Molière": 16.2}, "of_the_methods_but_Hartree–Fock": {"spread_in_%_of_r²SCAN's_distance": 1.2, "against_ZBL": "all stop the atoms closer together"}}, {"energy_eV": 100, "distance_Å": {"r²SCAN": 1.016, "LDA": 1.011, "PBE0": 1.017, "ωB97M-V": 1.018, "Hartree–Fock": 1.021, "MP2": 1.014, "CCSD(T)": 1.016, "ZBL": 1.112, "Kr–C": 1.1, "Molière": 1.175}, "formulas'_errors_in_%_of_r²SCAN's_distance": {"ZBL": 9.5, "Kr–C": 8.3, "Molière": 15.7}, "of_the_methods_but_Hartree–Fock": {"spread_in_%_of_r²SCAN's_distance": 0.6, "against_ZBL": "all stop the atoms closer together"}}, {"energy_eV": 300, "distance_Å": {"r²SCAN": 0.802, "LDA": 0.801, "PBE0": 0.803, "ωB97M-V": 0.803, "Hartree–Fock": 0.804, "MP2": 0.802, "CCSD(T)": 0.802, "ZBL": 0.847, "Kr–C": 0.842, "Molière": 0.914}, "formulas'_errors_in_%_of_r²SCAN's_distance": {"ZBL": 5.6, "Kr–C": 4.9, "Molière": 13.9}, "of_the_methods_but_Hartree–Fock": {"spread_in_%_of_r²SCAN's_distance": 0.3, "against_ZBL": "all stop the atoms closer together"}}, {"energy_eV": 1000, "distance_Å": {"r²SCAN": 0.588, "LDA": 0.587, "PBE0": 0.588, "ωB97M-V": 0.588, "Hartree–Fock": 0.588, "ZBL": 0.6, "Kr–C": 0.598, "Molière": 0.649}, "formulas'_errors_in_%_of_r²SCAN's_distance": {"ZBL": 2.0, "Kr–C": 1.7, "Molière": 10.4}, "of_the_methods_but_Hartree–Fock": {"spread_in_%_of_r²SCAN's_distance": 0.2, "against_ZBL": "all stop the atoms closer together"}}, {"energy_eV": 3000, "distance_Å": {"r²SCAN": 0.4093, "LDA": 0.4088, "PBE0": 0.4092, "ωB97M-V": 0.4094, "Hartree–Fock": 0.4095, "ZBL": 0.4155, "Kr–C": 0.4152, "Molière": 0.4377}, "formulas'_errors_in_%_of_r²SCAN's_distance": {"ZBL": 1.5, "Kr–C": 1.4, "Molière": 6.9}, "of_the_methods_but_Hartree–Fock": {"spread_in_%_of_r²SCAN's_distance": 0.1, "against_ZBL": "all stop the atoms closer together"}}]}, "momentum_transfer_cross_section": {"about": "The classical scattering integral of 1 − cos θ over the impact area, at that energy in the centre-of-mass frame, by our own quadrature. A calculated curve counts only where it's positive, so the pair's attraction is left out. The nuclear stopping is the energy that the moving atom loses to one at rest, integrated over the impact area, and so is that area times half its loss in a head-on collision. It's for the elements' mean masses, and leaves out electronic stopping.", "values": [{"energy_eV": 100, "area_Å²": {"r²SCAN": 3.78, "LDA": 3.74, "PBE0": 3.79, "ωB97M-V": 3.79, "Hartree–Fock": 3.83, "MP2": 3.77, "CCSD(T)": 3.78, "ZBL": 4.56, "Kr–C": 4.44, "Molière": 4.99}, "formulas'_errors_in_%_of_r²SCAN's_area": {"ZBL": 20.7, "Kr–C": 17.5, "Molière": 32.2}, "nuclear_stopping": {"Ga on Se": {"energy_in_the_laboratory_eV": 188, "eV_Å²": {"r²SCAN": 354.0, "ZBL": 428.0}}, "Se on Ga": {"energy_in_the_laboratory_eV": 213, "eV_Å²": {"r²SCAN": 401.0, "ZBL": 484.0}}}}, {"energy_eV": 300, "area_Å²": {"r²SCAN": 2.38, "LDA": 2.37, "PBE0": 2.38, "ωB97M-V": 2.39, "Hartree–Fock": 2.39, "MP2": 2.38, "CCSD(T)": 2.38, "ZBL": 2.72, "Kr–C": 2.68, "Molière": 3.13}, "formulas'_errors_in_%_of_r²SCAN's_area": {"ZBL": 14.2, "Kr–C": 12.8, "Molière": 31.5}, "nuclear_stopping": {"Ga on Se": {"energy_in_the_laboratory_eV": 565, "eV_Å²": {"r²SCAN": 670.0, "ZBL": 765.0}}, "Se on Ga": {"energy_in_the_laboratory_eV": 640, "eV_Å²": {"r²SCAN": 758.0, "ZBL": 866.0}}}}, {"energy_eV": 1000, "area_Å²": {"r²SCAN": 1.35, "LDA": 1.34, "PBE0": 1.35, "ωB97M-V": 1.35, "Hartree–Fock": 1.35, "ZBL": 1.42, "Kr–C": 1.41, "Molière": 1.67}, "formulas'_errors_in_%_of_r²SCAN's_area": {"ZBL": 5.3, "Kr–C": 4.6, "Molière": 24.1}, "nuclear_stopping": {"Ga on Se": {"energy_in_the_laboratory_eV": 1883, "eV_Å²": {"r²SCAN": 1260.0, "ZBL": 1330.0}}, "Se on Ga": {"energy_in_the_laboratory_eV": 2133, "eV_Å²": {"r²SCAN": 1430.0, "ZBL": 1510.0}}}}, {"energy_eV": 3000, "area_Å²": {"r²SCAN": 0.694, "LDA": 0.692, "PBE0": 0.693, "ωB97M-V": 0.694, "Hartree–Fock": 0.695, "ZBL": 0.713, "Kr–C": 0.711, "Molière": 0.819}, "formulas'_errors_in_%_of_r²SCAN's_area": {"ZBL": 2.8, "Kr–C": 2.6, "Molière": 18.0}, "nuclear_stopping": {"Ga on Se": {"energy_in_the_laboratory_eV": 5649, "eV_Å²": {"r²SCAN": 1950.0, "ZBL": 2010.0}}, "Se on Ga": {"energy_in_the_laboratory_eV": 6398, "eV_Å²": {"r²SCAN": 2210.0, "ZBL": 2270.0}}}}]}, "electronic_states": {"about": "In r²SCAN. The screening is the energy as a share of the bare nuclei's repulsion. The spin is the excess of electrons with one spin over those with the other, or 2S. Where S² is well over S(S + 1), the determinant mixes several spin states, and its spin needn't be the true ground state's. Other methods' spins are given where their lowest configuration's differs. A dipole is positive if the second atom's end is. The next configuration's energy is over the lowest's, and is given only where one that was run lies within 1 eV. It has to differ in its numbers of σ, π, δ or φ electrons, or of doubly filled orbitals.", "values": [{"distance_Å": 0.25, "screening": 0.176, "electrons": "26 σ, 27 π, 12 δ", "spin": 1, "S²": 0.75, "highest_filled_level_eV": -1.48, "dipole_D": 3.72, "spin_in_other_methods": {"Hartree–Fock": 3}, "next_configuration_eV": 0.4, "starts_tried": 12}, {"distance_Å": 0.3, "screening": 0.138, "electrons": "28 σ, 25 π, 12 δ", "spin": 1, "S²": 0.75, "highest_filled_level_eV": -1.86, "dipole_D": 2.19, "starts_tried": 8}, {"distance_Å": 0.35, "screening": 0.107, "electrons": "28 σ, 25 π, 12 δ", "spin": 1, "S²": 0.75, "highest_filled_level_eV": -2.69, "dipole_D": 1.98, "starts_tried": 10}, {"distance_Å": 0.4, "screening": 0.0843, "electrons": "28 σ, 25 π, 12 δ", "spin": 1, "S²": 0.75, "highest_filled_level_eV": -4.12, "dipole_D": 1.66, "starts_tried": 17}, {"distance_Å": 0.45, "screening": 0.0681, "electrons": "27 σ, 28 π, 10 δ", "spin": 3, "S²": 3.76, "highest_filled_level_eV": -4.21, "dipole_D": 2.26, "next_configuration_eV": 0.92, "starts_tried": 20}, {"distance_Å": 0.5, "screening": 0.0551, "electrons": "28 σ, 28 π, 9 δ", "spin": 1, "S²": 0.75, "highest_filled_level_eV": -3.1, "dipole_D": 1.2, "next_configuration_eV": 0.24, "starts_tried": 20}, {"distance_Å": 0.6, "screening": 0.0369, "electrons": "28 σ, 28 π, 9 δ", "spin": 1, "S²": 0.75, "highest_filled_level_eV": -2.12, "dipole_D": 0.82, "next_configuration_eV": 0.25, "starts_tried": 19}, {"distance_Å": 0.7, "screening": 0.025, "electrons": "29 σ, 28 π, 8 δ", "spin": 1, "S²": 0.76, "highest_filled_level_eV": -2.26, "dipole_D": 0.35, "starts_tried": 11}, {"distance_Å": 0.8, "screening": 0.016, "electrons": "29 σ, 28 π, 8 δ", "spin": 1, "S²": 0.75, "highest_filled_level_eV": -2.35, "dipole_D": 0.53, "starts_tried": 7}, {"distance_Å": 0.9, "screening": 0.0105, "electrons": "29 σ, 28 π, 8 δ", "spin": 1, "S²": 0.75, "highest_filled_level_eV": -2.77, "dipole_D": 0.8, "starts_tried": 6}, {"distance_Å": 1.0, "screening": 0.0071, "electrons": "29 σ, 28 π, 8 δ", "spin": 1, "S²": 0.75, "highest_filled_level_eV": -3.28, "dipole_D": 0.74, "starts_tried": 6}, {"distance_Å": 1.1, "screening": 0.00486, "electrons": "29 σ, 28 π, 8 δ", "spin": 1, "S²": 0.75, "highest_filled_level_eV": -3.8, "dipole_D": 0.5, "starts_tried": 6}, {"distance_Å": 1.2, "screening": 0.00332, "electrons": "29 σ, 28 π, 8 δ", "spin": 1, "S²": 0.75, "highest_filled_level_eV": -4.3, "dipole_D": 0.2, "starts_tried": 6}, {"distance_Å": 1.3, "screening": 0.00222, "electrons": "29 σ, 28 π, 8 δ", "spin": 1, "S²": 0.75, "highest_filled_level_eV": -4.76, "dipole_D": -0.11, "starts_tried": 5}, {"distance_Å": 1.4, "screening": 0.00141, "electrons": "29 σ, 28 π, 8 δ", "spin": 1, "S²": 0.75, "highest_filled_level_eV": -5.16, "dipole_D": -0.43, "starts_tried": 5}, {"distance_Å": 1.5, "screening": 0.000809, "electrons": "29 σ, 28 π, 8 δ", "spin": 1, "S²": 0.75, "highest_filled_level_eV": -5.51, "dipole_D": -0.75, "starts_tried": 5}, {"distance_Å": 1.6, "screening": 0.000371, "electrons": "29 σ, 28 π, 8 δ", "spin": 1, "S²": 0.75, "highest_filled_level_eV": -5.8, "dipole_D": -1.07, "starts_tried": 6}, {"distance_Å": 1.8, "screening": -0.000167, "electrons": "29 σ, 28 π, 8 δ", "spin": 1, "S²": 0.76, "highest_filled_level_eV": -6.25, "dipole_D": -1.71, "starts_tried": 6}, {"distance_Å": 2.0, "screening": -0.000415, "electrons": "29 σ, 28 π, 8 δ", "spin": 1, "S²": 0.76, "highest_filled_level_eV": -6.47, "dipole_D": -2.33, "starts_tried": 6}]}, "convergence_with_the_basis": [{"distance_Å": 0.4, "r²SCAN_eV": {"double_zeta": 3245.2, "triple_zeta": 3198.6, "quadruple_zeta": 3194.1}, "triple_over_quadruple_in_%": 0.1}, {"distance_Å": 0.8, "r²SCAN_eV": {"double_zeta": 305.6, "triple_zeta": 304.1, "quadruple_zeta": 303.7}, "triple_over_quadruple_in_%": 0.1}, {"distance_Å": 1.3, "r²SCAN_eV": {"double_zeta": 25.98, "triple_zeta": 25.89, "quadruple_zeta": 25.78}, "triple_over_quadruple_in_%": 0.4}, {"distance_Å": 1.6, "r²SCAN_eV": {"double_zeta": 3.539, "triple_zeta": 3.517, "quadruple_zeta": 3.487}, "triple_over_quadruple_in_%": 0.8}], "against_VASP": {"about": "How close VASP's PAW files can come. These are other runs than those above: r²SCAN without spin and with Fermi smearing of 0.3 eV, for the pair and its atoms, so that both codes treat spin and occupations alike. The values are free energies. VASP had its PBE-made files, a cubic box of 11 Å and the stated cutoff. Its error is against PySCF with all electrons, and includes those of its frozen cores, its overlapping spheres, its cutoff and its box, and that of PySCF's basis. The box's reached 3.5% in tests with Cs, at 3 eV. VASP's error is given as a percentage only where the all-electron repulsion is over 3 eV. A null is a run that didn't converge or finish, as VASP's may not where its spheres overlap far.", "values": [{"distance_Å": 0.9, "all_electrons_eV": 177.5, "VASP_eV": {"Ga and Se at 400 eV": 112.4, "Ga_d and Se at 400 eV": 147.9, "Ga_sv_GW and Se_sv_GW at 900 eV": 236.7}, "error_in_%": {"Ga and Se at 400 eV": -36.7, "Ga_d and Se at 400 eV": -16.7, "Ga_sv_GW and Se_sv_GW at 900 eV": 33.3}}, {"distance_Å": 1.0, "all_electrons_eV": 107.8, "VASP_eV": {"Ga and Se at 400 eV": 83.94, "Ga_d and Se at 400 eV": 96.11, "Ga_sv_GW and Se_sv_GW at 900 eV": 126.2}, "error_in_%": {"Ga and Se at 400 eV": -22.1, "Ga_d and Se at 400 eV": -10.8, "Ga_sv_GW and Se_sv_GW at 900 eV": 17.1}}, {"distance_Å": 1.1, "all_electrons_eV": 67.15, "VASP_eV": {"Ga and Se at 400 eV": 60.93, "Ga_d and Se at 400 eV": 62.77, "Ga_sv_GW and Se_sv_GW at 900 eV": 71.11}, "error_in_%": {"Ga and Se at 400 eV": -9.3, "Ga_d and Se at 400 eV": -6.5, "Ga_sv_GW and Se_sv_GW at 900 eV": 5.9}}, {"distance_Å": 1.2, "all_electrons_eV": 42.1, "VASP_eV": {"Ga and Se at 400 eV": 42.56, "Ga_d and Se at 400 eV": 40.75, "Ga_sv_GW and Se_sv_GW at 900 eV": 42.35}, "error_in_%": {"Ga and Se at 400 eV": 1.1, "Ga_d and Se at 400 eV": -3.2, "Ga_sv_GW and Se_sv_GW at 900 eV": 0.6}}, {"distance_Å": 1.3, "all_electrons_eV": 25.99, "VASP_eV": {"Ga and Se at 400 eV": 28.25, "Ga_d and Se at 400 eV": 25.86, "Ga_sv_GW and Se_sv_GW at 900 eV": 25.73}, "error_in_%": {"Ga and Se at 400 eV": 8.7, "Ga_d and Se at 400 eV": -0.5, "Ga_sv_GW and Se_sv_GW at 900 eV": -1.0}}, {"distance_Å": 1.4, "all_electrons_eV": 15.37, "VASP_eV": {"Ga and Se at 400 eV": 17.51, "Ga_d and Se at 400 eV": 15.62, "Ga_sv_GW and Se_sv_GW at 900 eV": 15.22}, "error_in_%": {"Ga and Se at 400 eV": 13.9, "Ga_d and Se at 400 eV": 1.7, "Ga_sv_GW and Se_sv_GW at 900 eV": -1.0}}, {"distance_Å": 1.5, "all_electrons_eV": 8.311, "VASP_eV": {"Ga and Se at 400 eV": 9.788, "Ga_d and Se at 400 eV": 8.604, "Ga_sv_GW and Se_sv_GW at 900 eV": 8.262}, "error_in_%": {"Ga and Se at 400 eV": 17.8, "Ga_d and Se at 400 eV": 3.5, "Ga_sv_GW and Se_sv_GW at 900 eV": -0.6}}, {"distance_Å": 1.6, "all_electrons_eV": 3.648, "VASP_eV": {"Ga and Se at 400 eV": 4.497, "Ga_d and Se at 400 eV": 3.848, "Ga_sv_GW and Se_sv_GW at 900 eV": 3.627}, "error_in_%": {"Ga and Se at 400 eV": 23.3, "Ga_d and Se at 400 eV": 5.5, "Ga_sv_GW and Se_sv_GW at 900 eV": -0.6}}, {"distance_Å": 1.8, "all_electrons_eV": -1.296, "VASP_eV": {"Ga and Se at 400 eV": -1.102, "Ga_d and Se at 400 eV": -1.265, "Ga_sv_GW and Se_sv_GW at 900 eV": -1.315}}, {"distance_Å": 2.0, "all_electrons_eV": -3.127, "VASP_eV": {"Ga and Se at 400 eV": -3.092, "Ga_d and Se at 400 eV": -3.125, "Ga_sv_GW and Se_sv_GW at 900 eV": -3.138}}, {"distance_Å": 2.2, "all_electrons_eV": -3.626, "VASP_eV": {"Ga and Se at 400 eV": -3.625, "Ga_d and Se at 400 eV": -3.625, "Ga_sv_GW and Se_sv_GW at 900 eV": -3.633}}]}, "run_times": ["a free atom's levels in PySCF, in r²SCAN and then Hartree–Fock, to choose its frozen core, 2 runs (1 atoms): 3 to 7 s each on 16 vCPUs (AMD EPYC).", "all-electron runs of a free atom in PySCF: a search of its configurations in r²SCAN, and then LDA, PBE0, ωB97M-V, Hartree–Fock, MP2 and CCSD(T), 2 runs (1 atoms): 23 to 25 s each on 16 vCPUs (AMD EPYC).", "all-electron runs of the pair at each distance in PySCF: a search of its configurations in r²SCAN, and then LDA, PBE0, ωB97M-V, Hartree–Fock, MP2 and CCSD(T) (2 atoms): 1,099 s on 32 vCPUs (AMD EPYC).", "a search of the pair's configurations, in all-electron Hartree–Fock in PySCF (2 atoms): 150 s on 16 vCPUs (AMD EPYC).", "all-electron r²SCAN single points without spin in PySCF, of the pair and its atoms (2 atoms): 68 s on 16 vCPUs (AMD EPYC)."]}